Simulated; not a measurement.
{"formula": "Sc3TiIr4", "space_group": "P4/mmm", "property": "relaxed structure and formation energy", "method": {"name": "r²SCAN", "program": "our DFT code", "known_error": "On alloys and other crystals with few anions or none in our tests, it missed measured formation enthalpies by 0.05 eV per atom and volumes by 1.5% on average. Its competing phases and elements may have used any of our builds. Put on one zero, their energies agreed within 0.13 meV per atom in nine of ten, but about one magnetic run in fifty ended in another state."}, "notes": ["A learned potential took the relaxation's first steps, and DFT finished it. No distortion of lower symmetry was looked for, except any that an order of spins or orbitals brings, so the crystal may be unstable against one.", "The values with spin–orbit coupling rest on a further run, with no atom moved. All the others leave it out. In our tests on six compounds, our DFT code and VASP differed by 0.01 eV per atom on average in the coupling's effect on the formation energy.", "The hull is built from a list of measured and predicted phases of these elements, in the same method. Most of those were relaxed by a learned potential and then loosely by DFT, which in a few left the potential's cell as it was.", "In our tests the cohesive energies of 22 transition metals missed by 0.4 eV per atom on average, and a compound carries its elements' errors in proportion.", "The states at the Fermi level are averaged over about 0.1 eV.", "A label such as Sc1 counts that element's sites, in the structure's order.", "The formation energy is relative to hcp Sc (ferromagnetic in r²SCAN, unlike the real metal; the moments lower that metal by about 40 meV per Sc atom), ω-Ti (lower in r²SCAN than its usual form) and fcc Ir.", "Our list of phases has no other structure of this formula, so none was compared."], "values": {"formation_energy_eV_per_atom": -1.061, "energy_above_hull_meV_per_atom": 20, "cohesive_energy_eV_per_atom": 6.72, "band_gap_eV": 0.0, "states_at_fermi_level_per_eV_per_atom": 0.41, "unenhanced_sommerfeld_coefficient_mJ_per_K2_per_mol_of_atoms": 0.96, "density_g_per_cm3": 12.18, "volume_Å3_per_atom": 16.22, "magnetic_order": "none", "formation_energy_with_spin_orbit_eV_per_atom": -1.046, "band_gap_with_spin_orbit_eV": 0.0, "states_at_fermi_level_with_spin_orbit_per_eV_per_atom": 0.42, "dimensions_of_bonding": 3, "is_polar": false, "nearest_neighbours_Å": {"Ti–Ir": 2.66, "Sc–Ir": 2.75}, "neighbours": {"Sc1": "8 Ir at 2.79 Å and 6 Sc (4 at 3.09 and 2 at 3.41 Å)", "Sc2": "8 Ir (4 at 2.75 and 4 at 2.87 Å), 5 Sc (4 at 3.09 and 1 at 3.41 Å) and 1 Ti at 3.39 Å", "Ti": "8 Ir at 2.66 Å, 4 Ti at 3.09 Å and 2 Sc at 3.39 Å", "Ir1": "8 Sc (4 at 2.75 and 4 at 2.79 Å) and 4 Ir at 3.09 Å", "Ir2": "4 Ti at 2.66 Å, 4 Sc at 2.87 Å and 5 Ir (1 at 3.05 and 4 at 3.09 Å)"}, "lowest_mixture_of_other_formulas": [{"formula": "ScIr", "space_group": "Pm-3m", "share_of_atoms": 0.75, "formation_energy_eV_per_atom": -1.122, "structure_is_from": "the Materials Project"}, {"formula": "TiIr", "space_group": "Cmmm", "share_of_atoms": 0.25, "formation_energy_eV_per_atom": -0.957, "structure_is_from": "OQMD"}], "energy_above_that_mixture_meV_per_atom": 20}, "structure": {"cell": {"a": 3.089, "c": 13.592}, "sites": [["Sc", "1a", 0, 0, 0], ["Sc", "2g", 0, 0, 0.2507], ["Ti", "1b", 0, 0, 0.5], ["Ir", "2h", 0.5, 0.5, 0.1274], ["Ir", "2h", 0.5, 0.5, 0.3878]], "relaxed_in": "r²SCAN", "before_relaxation": {"source": "a calculated one from the Alexandria database", "space_group": "P4/mmm", "cell": {"a": 3.109, "c": 13.603}, "sites": [["Sc", "1a", 0, 0, 0], ["Sc", "2g", 0, 0, 0.252], ["Ti", "1b", 0, 0, 0.5], ["Ir", "2h", 0.5, 0.5, 0.1278], ["Ir", "2h", 0.5, 0.5, 0.3866]]}}, "notes_on_the_results": {"notes": ["No lower state came from starting with parallel or opposed spins."]}, "run_times": {"relaxation_and_ground_state": ["The learned potential PET-MAD, first guess at the structure, which DFT may not use (8 atoms): 11 s on 4 vCPUs (AMD EPYC).", "Our DFT code, r²SCAN single point, 9 runs: from 6 s (8 atoms, 256 k-points, light settings) to 40 s (16 atoms, 128 k-points, spin-polarised, light settings) on 4 vCPUs (AMD EPYC), summing to 3.1 min.", "Our DFT code, r²SCAN single point (16 atoms, 128 k-points, spin-polarised, light settings): 13 s on 16 vCPUs (AMD EPYC).", "Our DFT code, r²SCAN relaxation (8 atoms, 288 k-points, 7 steps): 25 s on 4 vCPUs (AMD EPYC).", "Our DFT code, r²SCAN relaxation (8 atoms, 676 k-points, 4 steps): 11 s on 16 vCPUs (AMD EPYC).", "Our DFT code, r²SCAN single point with band energies (8 atoms, 324 k-points, bands at 175 k-points): 28 s on 4 vCPUs (AMD EPYC).", "Our DFT code, r²SCAN single point with density of states (8 atoms, 200 k-points, 1,600-point k-mesh for the density of states): 21 s on 4 vCPUs (AMD EPYC).", "Our DFT code, r²SCAN+SOC single point with density of states (8 atoms, 200 k-points, 1,600-point k-mesh for the density of states): 22 s on 16 vCPUs (AMD EPYC).", "Together these used 30 vCPU-minutes."]}}